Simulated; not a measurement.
{"material": "Ru(0001) on Al-ended V₂AlC(0001) (211 MAX structure)", "family": "metal films on ceramics with which they would react", "design": {"metal": "Ru(0001)", "substrate": "V2AlC(0001):Al"}, "interface": "Ru(0001) on Al-ended V₂AlC(0001) (211 MAX structure)", "metal_structure": "hcp", "model": "A clean film on a clean face, at 0 K. It is strained to a common cell with at least six of its atoms to a layer, and never to a smaller one or a multiple of that, even where the two lattices match, so it usually meets the face at many different sites. The work of adhesion is the work to part them, or twice the metal's surface energy if that is less. The contact angle follows from it by the Young–Dupré equation.", "method": "r²SCAN+rVV10 with PAW at 450 eV, in the DFT code. The learned potential PET-MAD searched for the face's reconstruction and the film's placing, and DFT relaxed the lowest that it found, with the ceramic's lower half held and the film's outer layers rigid. There is no dipole correction. Each material's crystal and surface energy, and an insulator's band edges, were calculated once beforehand, and aren't among this design's timed runs.", "check_against_measurements": {"summary": "This method failed its check. On 45 pairs that would react, changes in the work of adhesion were 1.3 J/m² from those of liquid drops, mostly read at second hand, where 0.45 was allowed and predicting none gives 0.94. Under half of the large changes had the right sign. The drops' works were divided by 0.78, for temperature. A real drop lies on the products of its reaction, while this film lies on the unreacted crystal. The angle was not scored, and the height and any barrier are unchecked.", "properties": {}}, "known_limit": "The work to part is the strained film's, while the metal's surface energy is the unstrained one. The contact angle, the cap on the work of adhesion and any interface energy therefore mix the two, and may be biased where the strain changes the film's area by over 5%, as it does in this cell. The size of that bias wasn't calculated.", "warnings": ["This face's ending names its highest atoms, or an ionic crystal's highest cation, which needn't make up its whole outer plane."], "work_of_adhesion_J_per_m2": 4.84, "work_to_part_J_per_m2": 4.84, "work_to_part_before_sides_relax_J_per_m2": 5.27, "work_to_part_by_PET_MAD_J_per_m2": 4.09, "given_back_as_sides_relax_J_per_m2": {"film": 0.12, "ceramic": 0.31}, "contact_angle_degrees": 61, "metal_surface_energy_J_per_m2": 3.24, "ceramic_surface_energy_mean_of_both_faces_J_per_m2": 2.72, "first_layer_above_highest_ceramic_atom_angstrom": 2.08, "first_layer_to_nearest_ceramic_atom": {"Ru–Al": {"least_angstrom": 2.44, "mean_angstrom": 2.49, "film_atoms": 13, "film_atoms_near_the_least": 13, "near_means_within_angstrom": 0.35}, "Ru–V": {"least_angstrom": 4.26, "mean_angstrom": 4.42, "film_atoms": 13, "film_atoms_near_the_least": 13, "near_means_within_angstrom": 0.35}, "Ru–C": {"least_angstrom": 5.39, "mean_angstrom": 5.53, "film_atoms": 13, "film_atoms_near_the_least": 13, "near_means_within_angstrom": 0.35}}, "in_the_top_angstrom_of_a_cell_of_the_bare_face": "1 Al", "area_angstrom2": 86.2, "film_principal_strains": [0.0265, 0.0265], "angle_as_laid_between_film_shortest_in_plane_bond_and_face_shortest_repeat_degrees": 16.1, "k_mesh": [3, 3, 1], "crystals": ["V₂AlC is indexed in P63/mmc, with a = 2.880 Å, c = 13.098 Å, as DFT relaxed it. It started from the Materials Project's entry mp-1025497, which PET-MAD relaxed first."], "structure_relaxed_by_PET_MAD": {"cell_angstrom": [[-8.64, 4.988, 0.0], [-8.64, -4.988, 0.0], [0.0, 0.0, 30.432]], "elements": ["Al", "Al", "Al", "Al", "Al", "Al", "Al", "Al", "Al", "Al", "Al", "Al", "V", "V", "V", "V", "V", "V", "V", "V", "V", "V", "V", "V", "C", "C", "C", "C", "C", "C", "C", "C", "C", "C", "C", "C", "V", "V", "V", "V", "V", "V", "V", "V", "V", "V", "V", "V", "Al", "Al", "Al", "Al", "Al", "Al", "Al", "Al", "Al", "Al", "Al", "Al", "V", "V", "V", "V", "V", "V", "V", "V", "V", "V", "V", "V", "C", "C", "C", "C", "C", "C", "C", "C", "C", "C", "C", "C", "V", "V", "V", "V", "V", "V", "V", "V", "V", "V", "V", "V", "Ru", "Ru", "Ru", "Ru", "Ru", "Ru", "Ru", "Ru", "Ru", "Ru", "Ru", "Ru", "Ru", "Ru", "Ru", "Ru", "Ru", "Ru", "Ru", "Ru", "Ru", "Ru", "Ru", "Ru", "Ru", "Ru", "Ru", "Ru", "Ru", "Ru", "Ru", "Ru", "Ru", "Ru", "Ru", "Ru", "Ru", "Ru", "Ru", "Ru", "Ru", "Ru", "Ru", "Ru", "Ru", "Ru", "Ru", "Ru", "Ru", "Ru", "Ru", "Ru"], "positions_angstrom": [[-14.545, -1.8, 16.509], [-11.714, -1.907, 16.536], [-10.192, 1.132, 16.536], [-9.845, -3.827, 16.537], [-8.327, -1.707, 16.536], [-7.596, 0.874, 16.535], [-7.002, -4.211, 16.509], [-5.194, -2.113, 16.498], [-4.992, 0.574, 16.498], [-12.791, 0.468, 16.534], [-2.77, -0.939, 16.502], [-8.687, 3.528, 16.51], [-12.969, -0.886, 14.282], [-10.079, -0.831, 14.335], [-8.682, 1.697, 14.281], [-8.587, -3.306, 14.281], [-7.161, -0.809, 14.312], [-5.806, 1.655, 14.26], [-5.73, -3.362, 14.26], [-4.32, -0.832, 14.257], [-2.881, 1.616, 14.312], [-11.558, 1.685, 14.312], [-1.423, -0.79, 14.26], [-7.2, 4.157, 14.277], [-14.393, -0.021, 13.145], [-11.52, -0.003, 13.207], [-10.104, 2.506, 13.165], [-10.08, -2.493, 13.208], [-8.644, -0.0, 13.207], [-7.223, 2.497, 13.144], [-7.178, -2.481, 13.165], [-5.761, 0.002, 13.128], [-4.32, 2.467, 13.166], [-4.324, -2.496, 13.128], [-2.879, -0.002, 13.129], [0.012, 0.017, 13.145], [-5.762, 3.314, 12.021], [-11.507, -1.667, 12.056], [-10.089, 0.819, 12.056], [-1.435, 0.855, 12.034], [-8.646, -1.653, 12.056], [-7.226, 0.822, 12.033], [-7.192, -4.156, 12.021], [-5.769, -1.667, 12.022], [-4.319, 0.837, 12.022], [-12.941, 0.811, 12.033], [-2.875, -1.67, 12.022], [-8.648, 3.329, 12.02], [-12.96, -0.831, 9.853], [-10.08, -0.831, 9.853], [-8.64, 1.663, 9.853], [-8.64, -3.325, 9.853], [-7.2, -0.831, 9.853], [-5.76, 1.663, 9.853], [-5.76, -3.325, 9.853], [-4.32, -0.831, 9.853], [-2.88, 1.663, 9.853], [-11.52, 1.663, 9.853], [-1.44, -0.831, 9.853], [-7.2, 4.157, 9.853], [-14.402, -1.661, 7.694], [-11.522, -1.661, 7.694], [-10.082, 0.833, 7.694], [-10.082, -4.155, 7.694], [-8.642, -1.661, 7.694], [-7.202, 0.833, 7.694], [-7.202, -4.155, 7.694], [-5.762, -1.661, 7.694], [-4.322, 0.833, 7.694], [-12.962, 0.833, 7.694], [-2.882, -1.661, 7.694], [-8.642, 3.327, 7.694], [-14.402, 0.002, 6.545], [-11.522, 0.002, 6.545], [-10.082, 2.496, 6.545], [-10.082, -2.492, 6.545], [-8.642, 0.002, 6.545], [-7.202, 2.496, 6.545], [-7.202, -2.492, 6.545], [-5.762, 0.002, 6.545], [-12.962, -2.492, 6.545], [-4.322, -2.492, 6.545], [-2.882, 0.002, 6.545], [-8.642, -4.986, 6.545], [-12.962, -0.829, 5.5], [-10.082, -0.829, 5.5], [-8.642, 1.665, 5.5], [-8.642, -3.323, 5.5], [-7.202, -0.829, 5.5], [-5.762, 1.665, 5.5], [-5.762, -3.323, 5.5], [-4.322, -0.829, 5.5], [-11.522, -3.323, 5.5], [-11.522, 1.665, 5.5], [-1.442, -0.829, 5.5], [-15.842, -0.829, 5.5], [-9.142, 2.179, 18.589], [-11.882, 2.902, 18.593], [-13.93, 1.161, 18.579], [-15.834, -0.83, 18.543], [-14.573, 3.859, 18.596], [-16.571, 1.848, 18.589], [-18.507, -0.175, 18.582], [-17.196, 4.581, 18.615], [-19.106, 2.634, 18.615], [-21.042, 0.725, 18.593], [-19.839, 5.26, 18.616], [-21.786, 3.459, 18.588], [-15.065, 6.501, 18.581], [-17.359, -1.23, 20.692], [-11.401, 4.502, 20.67], [-13.427, 2.646, 20.671], [-15.411, 0.696, 20.692], [-14.02, 5.33, 20.671], [-16.072, 3.388, 20.681], [-18.058, 1.435, 20.696], [-16.676, 6.085, 20.696], [-18.709, 4.159, 20.713], [-20.695, 2.261, 20.68], [-10.719, 1.84, 20.681], [-12.755, -0.032, 20.696], [-23.357, 3.034, 20.692], [-9.182, 2.24, 22.804], [-11.84, 3.007, 22.804], [-13.834, 1.089, 22.804], [-15.828, -0.83, 22.804], [-14.498, 3.775, 22.804], [-16.492, 1.856, 22.804], [-18.486, -0.062, 22.804], [-17.157, 4.542, 22.804], [-19.151, 2.624, 22.804], [-21.144, 0.705, 22.804], [-19.815, 5.31, 22.804], [-21.809, 3.391, 22.804], [-15.163, 6.461, 22.804], [-17.378, -1.214, 24.932], [-11.397, 4.542, 24.932], [-13.391, 2.624, 24.932], [-15.385, 0.705, 24.932], [-14.055, 5.31, 24.932], [-16.049, 3.391, 24.932], [-18.043, 1.472, 24.932], [-16.714, 6.077, 24.932], [-18.708, 4.158, 24.932], [-20.702, 2.24, 24.932], [-10.732, 1.856, 24.932], [-12.726, -0.062, 24.932], [-23.36, 3.007, 24.932]]}, "structure_relaxed_by_DFT": {"cell_angstrom": [[-8.64, 4.988, 0.0], [-8.64, -4.988, 0.0], [0.0, 0.0, 30.432]], "elements": ["Al", "Al", "Al", "Al", "Al", "Al", "Al", "Al", "Al", "Al", "Al", "Al", "V", "V", "V", "V", "V", "V", "V", "V", "V", "V", "V", "V", "C", "C", "C", "C", "C", "C", "C", "C", "C", "C", "C", "C", "V", "V", "V", "V", "V", "V", "V", "V", "V", "V", "V", "V", "Al", "Al", "Al", "Al", "Al", "Al", "Al", "Al", "Al", "Al", "Al", "Al", "V", "V", "V", "V", "V", "V", "V", "V", "V", "V", "V", "V", "C", "C", "C", "C", "C", "C", "C", "C", "C", "C", "C", "C", "V", "V", "V", "V", "V", "V", "V", "V", "V", "V", "V", "V", "Ru", "Ru", "Ru", "Ru", "Ru", "Ru", "Ru", "Ru", "Ru", "Ru", "Ru", "Ru", "Ru", "Ru", "Ru", "Ru", "Ru", "Ru", "Ru", "Ru", "Ru", "Ru", "Ru", "Ru", "Ru", "Ru", "Ru", "Ru", "Ru", "Ru", "Ru", "Ru", "Ru", "Ru", "Ru", "Ru", "Ru", "Ru", "Ru", "Ru", "Ru", "Ru", "Ru", "Ru", "Ru", "Ru", "Ru", "Ru", "Ru", "Ru", "Ru", "Ru"], "positions_angstrom": [[-14.531, -1.792, 16.43], [-11.727, -1.896, 16.467], [-10.171, 1.138, 16.467], [-9.911, -3.842, 16.44], [-8.34, -1.728, 16.468], [-7.551, 0.819, 16.442], [-7.014, -4.206, 16.43], [-5.274, -2.062, 16.395], [-4.901, 0.616, 16.395], [-12.764, 0.529, 16.442], [-2.772, -1.041, 16.395], [-8.681, 3.513, 16.43], [-12.981, -0.884, 14.246], [-10.081, -0.831, 14.296], [-8.674, 1.708, 14.246], [-8.584, -3.318, 14.246], [-7.144, -0.822, 14.258], [-5.807, 1.661, 14.211], [-5.734, -3.365, 14.211], [-4.32, -0.831, 14.197], [-2.9, 1.609, 14.258], [-11.556, 1.707, 14.258], [-1.417, -0.79, 14.21], [-7.199, 4.157, 14.235], [-14.392, -0.023, 13.104], [-11.52, -0.0, 13.183], [-10.099, 2.513, 13.125], [-10.079, -2.494, 13.183], [-8.64, 0.001, 13.183], [-7.223, 2.5, 13.105], [-7.174, -2.486, 13.125], [-5.758, 0.004, 13.091], [-4.326, 2.468, 13.125], [-4.324, -2.493, 13.09], [-2.878, -0.004, 13.09], [0.017, 0.018, 13.105], [-5.762, 3.315, 11.985], [-11.511, -1.664, 12.024], [-10.085, 0.824, 12.025], [-1.433, 0.857, 11.998], [-8.644, -1.654, 12.025], [-7.225, 0.825, 11.999], [-7.19, -4.153, 11.985], [-5.762, -1.666, 11.981], [-4.322, 0.835, 11.981], [-12.942, 0.813, 11.998], [-2.876, -1.662, 11.98], [-8.648, 3.332, 11.985], [-12.96, -0.831, 9.853], [-10.08, -0.831, 9.853], [-8.64, 1.663, 9.853], [-8.64, -3.325, 9.853], [-7.2, -0.831, 9.853], [-5.76, 1.663, 9.853], [-5.76, -3.325, 9.853], [-4.32, -0.831, 9.853], [-2.88, 1.663, 9.853], [-11.52, 1.663, 9.853], [-1.44, -0.831, 9.853], [-7.2, 4.157, 9.853], [-14.402, -1.661, 7.694], [-11.522, -1.661, 7.694], [-10.082, 0.833, 7.694], [-10.082, -4.155, 7.694], [-8.642, -1.661, 7.694], [-7.202, 0.833, 7.694], [-7.202, -4.155, 7.694], [-5.762, -1.661, 7.694], [-4.322, 0.833, 7.694], [-12.962, 0.833, 7.694], [-2.882, -1.661, 7.694], [-8.642, 3.327, 7.694], [-14.402, 0.002, 6.545], [-11.522, 0.002, 6.545], [-10.082, 2.496, 6.545], [-10.082, -2.492, 6.545], [-8.642, 0.002, 6.545], [-7.202, 2.496, 6.545], [-7.202, -2.492, 6.545], [-5.762, 0.002, 6.545], [-12.962, -2.492, 6.545], [-4.322, -2.492, 6.545], [-2.882, 0.002, 6.545], [-8.642, -4.986, 6.545], [-12.962, -0.829, 5.5], [-10.082, -0.829, 5.5], [-8.642, 1.665, 5.5], [-8.642, -3.323, 5.5], [-7.202, -0.829, 5.5], [-5.762, 1.665, 5.5], [-5.762, -3.323, 5.5], [-4.322, -0.829, 5.5], [-11.522, -3.323, 5.5], [-11.522, 1.665, 5.5], [-1.442, -0.829, 5.5], [-15.842, -0.829, 5.5], [-9.155, 2.198, 18.552], [-11.878, 2.918, 18.558], [-13.912, 1.161, 18.522], [-15.832, -0.829, 18.496], [-14.559, 3.851, 18.559], [-16.546, 1.854, 18.553], [-18.513, -0.162, 18.522], [-17.18, 4.578, 18.563], [-19.111, 2.626, 18.56], [-21.052, 0.719, 18.558], [-19.837, 5.273, 18.561], [-21.79, 3.439, 18.551], [-15.068, 6.491, 18.522], [-17.367, -1.227, 20.626], [-11.398, 4.508, 20.619], [-13.425, 2.64, 20.619], [-15.407, 0.698, 20.626], [-14.029, 5.329, 20.619], [-16.068, 3.392, 20.63], [-18.058, 1.442, 20.631], [-16.685, 6.083, 20.632], [-18.711, 4.158, 20.64], [-20.696, 2.254, 20.629], [-10.728, 1.841, 20.63], [-12.75, -0.038, 20.631], [-23.36, 3.027, 20.626], [-9.185, 2.241, 22.687], [-11.844, 3.008, 22.687], [-13.837, 1.09, 22.687], [-15.831, -0.829, 22.687], [-14.502, 3.776, 22.687], [-16.496, 1.857, 22.687], [-18.49, -0.062, 22.687], [-17.16, 4.543, 22.687], [-19.154, 2.624, 22.687], [-21.148, 0.706, 22.687], [-19.819, 5.31, 22.687], [-21.813, 3.392, 22.687], [-15.167, 6.462, 22.687], [-17.382, -1.213, 24.815], [-11.401, 4.543, 24.815], [-13.394, 2.624, 24.815], [-15.388, 0.706, 24.815], [-14.059, 5.31, 24.815], [-16.053, 3.392, 24.815], [-18.047, 1.473, 24.815], [-16.717, 6.078, 24.815], [-18.711, 4.159, 24.815], [-20.705, 2.241, 24.815], [-10.736, 1.857, 24.815], [-12.73, -0.062, 24.815], [-23.364, 3.008, 24.815]]}, "notes_on_the_results": {"warnings": ["By PET-MAD's energies of known phases, these two would react, by 0.28 eV an atom. This is their contact before any new phase has grown."]}, "run_times": ["search of a film's placings with PET-MAD (148 atoms): 121 s on 16 vCPUs (AMD EPYC).", "r²SCAN+rVV10 relaxation of a slab, 5 runs (52 to 148 atoms): 36 to 707 s each on 16 vCPUs (AMD EPYC, Intel Xeon)."]}